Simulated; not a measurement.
{"material": "amorphous Pb₅₀Bi₃₀Ba₂₀ oxide", "nominal_atomic_percent": {"Ba": 9.3, "Bi": 13.95, "O": 53.49, "Pb": 23.26}, "how_its_cells_were_made": "The learned potential PET-MAD-S 1.6 cooled 6 melts of about 100 atoms (starting temperature 4200 to 4400 K) at 92 to 98 K/ps, with its pressure corrected to DFT's, to 45% of their starting temperature, and then to 300 K in a few ps. VASP, in r²SCAN+rVV10 without spin, then relaxed each glass's atoms and volume at 0 K. Springs kept the hot anions from pairing. So fast a quench leaves more disorder than a real glass has, and the composition may really crystallise or unmix.", "cell": "Number 6 of 6. One cell's values scatter about the glass's.", "atoms_in_the_cell": {"Ba": 10, "Bi": 14, "O": 55, "Pb": 24}, "structure": {"method": "A learned potential's quench, last relaxed in r²SCAN+rVV10 by our DFT code.", "cubic_cell_side_angstrom": 13.085, "positions_angstrom": {"Ba": [[12.68, 4.73, 0.02], [7.88, 6.43, 5.24], [2.68, 7.41, 3.35], [12.89, 10.44, 4.55], [5.58, 6.19, 8.85], [2.37, 0.88, 11.77], [3.71, 1.63, 7.88], [3.6, 6.1, 12.88], [7.11, 0.1, 2.92], [10.58, 12.01, 1.6]], "Bi": [[8.87, 7.63, 8.77], [1.29, 7.55, 10.44], [7.16, 3.12, 7.23], [7.74, 9.4, 0.39], [9.25, 0.61, 9.43], [0.92, 0.8, 2.18], [2.13, 11.16, 8.65], [0.26, 8.17, 1.12], [10.48, 4.21, 9.3], [10.26, 8.36, 2.52], [8.86, 5.49, 1.76], [5.62, 4.29, 2.06], [0.41, 10.94, 11.93], [0.85, 0.34, 5.77]], "O": [[1.29, 6.39, 1.24], [5.82, 2.24, 2.6], [3.14, 9.49, 5.24], [7.33, 0.0, 10.06], [6.25, 4.85, 6.46], [1.53, 5.48, 11.24], [9.72, 12.65, 12.14], [1.89, 0.04, 9.36], [8.67, 0.82, 7.44], [5.77, 3.24, 8.77], [9.22, 11.13, 9.13], [9.87, 9.41, 0.68], [0.34, 2.27, 10.75], [10.82, 5.16, 11.09], [12.66, 12.73, 3.17], [2.96, 8.17, 11.5], [9.05, 2.8, 9.86], [7.17, 5.03, 3.2], [1.4, 6.67, 5.66], [10.86, 11.47, 6.29], [7.62, 4.15, 0.67], [12.97, 7.94, 11.87], [4.86, 6.93, 1.89], [12.72, 2.32, 1.56], [3.22, 3.47, 6.27], [4.02, 7.71, 7.55], [8.42, 12.4, 5.05], [7.87, 10.55, 11.62], [9.5, 1.24, 2.01], [1.0, 1.9, 7.17], [5.45, 5.13, 11.29], [7.52, 7.37, 10.29], [4.18, 4.25, 3.71], [5.5, 11.98, 4.61], [0.01, 8.16, 3.41], [5.98, 1.69, 6.13], [12.39, 12.42, 10.79], [10.34, 3.85, 1.11], [9.08, 5.52, 8.39], [5.7, 7.65, 4.82], [1.32, 1.83, 4.28], [3.32, 2.84, 10.4], [10.43, 10.29, 3.52], [0.88, 10.08, 9.97], [7.81, 11.31, 1.27], [11.8, 8.73, 6.19], [11.31, 6.79, 0.83], [8.19, 8.07, 2.88], [2.45, 11.43, 11.97], [7.34, 7.79, 7.42], [0.48, 11.37, 7.39], [2.81, 12.76, 6.17], [2.22, 9.22, 1.32], [8.43, 6.75, 0.07], [0.19, 12.96, 0.2]], "Pb": [[12.9, 0.81, 9.01], [11.83, 1.12, 12.17], [9.22, 10.26, 5.38], [7.1, 10.88, 9.49], [7.51, 12.7, 12.44], [4.27, 2.08, 4.3], [5.34, 9.1, 6.43], [5.91, 8.55, 2.86], [10.23, 10.75, 11.08], [1.15, 3.67, 5.69], [10.96, 2.65, 2.89], [5.48, 2.97, 10.94], [4.24, 5.4, 5.63], [1.55, 3.94, 9.69], [12.37, 6.89, 5.09], [2.04, 8.35, 6.9], [8.95, 2.45, 0.12], [11.72, 10.14, 7.93], [10.55, 7.38, 11.97], [3.43, 11.53, 4.34], [10.15, 0.43, 5.84], [3.65, 9.8, 12.91], [6.58, 12.6, 6.45], [7.77, 5.37, 11.49]]}}, "density": {"method": "The volume that VASP's r²SCAN+rVV10 gave after the learned potential's quench.", "known_error": "It was 4% from the measured density (root mean square) in 45 oxide glasses and dense films.", "g_per_cm3": 7.52}, "thermal_conductivity": {"method": "Calculated by the harmonic theory of Allen and Feldman, in r²SCAN+rVV10 without spin, by our plane-wave PAW DFT code. That relaxed the cell's atoms again at its volume, to 0.003 eV/Å, and found its force constants by perturbation theory, at 500 eV and Γ. They were interpolated to 4×4×4 wavevectors, with the long-ranged forces of the Born charges. A mode's diffusivity sums its couplings to the others by the heat flux, and we gave that sum's delta function a Gaussian's standard deviation of 0.54 meV, which is four spacings of the lower half of the modes. The modes have Bose–Einstein statistics, and the structure is frozen at every temperature. Anharmonicity, the long free paths of sound waves, any electrons' heat and a film's interfaces are left out.", "known_error": "It usually reads low, and it failed its check on films. For about 55 bulk oxide glasses at room temperature, it gave a median 0.8 of the measured value, and 0.65 to 1.1 for eight in ten. About a quarter of those were measured as diffusivities, which we multiplied by our own heat capacities. For 19 oxide and nitride films the median was 0.8 too, but that range was 0.5 to 1.6, and it predicted the changes between one laboratory's films no better than assuming none. In–Zn and In–Ga–Zn oxides read 0.45 to 0.75, and no oxide of Hf or Zr could be checked. Other temperatures are nearly unchecked, and the cold values can be much lower still, as Si₃N₄'s was at 100 K.", "cautions": ["Some of these results are doubtful; see the notes after them."], "at_300_k_w_per_m_k": 0.344, "along_x_y_and_z_at_300_k_w_per_m_k": [0.295, 0.373, 0.363], "by_temperature_w_per_m_k": {"100 K": 0.214, "150 K": 0.266, "200 K": 0.303, "250 K": 0.327, "300 K": 0.344, "400 K": 0.363, "500 K": 0.373, "600 K": 0.379}, "notes_on_the_results": {"cautions": ["In this cell, the Bragg reflections are near or over our limit for a glass, so there may be some crystalline order."]}}, "dielectric_response": {"method": "Perturbation theory in r²SCAN+rVV10 by our DFT code, on a shifted 2×2×2 mesh, with the ions' part from the harmonic modes at Γ. One soft mode can dominate that part in a cell.", "known_error": "These weren't themselves checked against measurements. In 356 oxide cells both constants were a median 2% above those of a method in VASP, whose static constant erred by about 25% against measured oxides. That one was 1.6 to 1.8 times too high for five of nine films with much La or Zr, and only 0.4 to 0.6 of the four highest measured constants, those of Nb₂O₅, SrTa₂O₆, LaLuO₃ and a bismuth borate.", "electronic_dielectric_constant": 4.84, "static_dielectric_constant": 20.2, "mean_born_charges_e": {"Ba": 2.77, "Bi": 3.36, "O": -2.48, "Pb": 2.57}}, "run_times": ["r²SCAN+rVV10 relaxation, perturbation theory with a field and Allen–Feldman sums in our DFT code (103 atoms): 2,183 s on 16 vCPUs (AMD EPYC)."]}